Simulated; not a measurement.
{"formula": "Ba2WO3F4", "space_group": "Cc", "property": "surface energy and band edges", "of": {"face": "(1 1 0)", "terminations": ["O, with F at 0.15 Å beneath it as cut", "F, with 2 F at 0.47 Å beneath it as cut"]}, "method": {"name": "r²SCAN on a slab", "program": "dft"}, "notes": ["The cut breaks 10.5 Ba–F (2.61 to 2.90 Å) and 8.4 Ba–O (2.83 to 3.07 Å) bonds per nm², for the two new faces together.", "The slab's two sides differ, so its energy and stress are their means, and any pair of numbers is in the order of the terminations.", "The slab is bare and stoichiometric. A learned potential (PET-OMat) chose its cut.", "The values leave out spin–orbit coupling.", "The remaining notes are on the crystal's structure and ground state.", "In a wide-gap oxide of Ti, V, Nb, Ta, Mo or W, the gap in r²SCAN is typically 0 to 15% below the measured edge of absorption, by our tests.", "With spin–orbit coupling a gap in r²SCAN is usually too narrow, so it needn't be nearer the real one than the gap without."], "caution": "Some of these results are doubtful; see the notes after them.", "values": {"mean_surface_energy_J_per_m2": null, "ionisation_energy_eV": null, "electron_affinity_eV": null}, "structure": {"cell": {"a": 11.481, "b": 9.438, "c": 7.186, "beta": 126.06}, "sites": [["Ba", "4a", 0, 0.1181, 0], ["Ba", "4a", 0.2076, 0.3246, 0.6716], ["W", "4a", 0.3827, 0.031, 0.5483], ["O", "4a", 0.0583, 0.4077, 0.1783], ["O", "4a", 0.2833, 0.1835, 0.3929], ["O", "4a", 0.3674, 0.0607, 0.7919], ["F", "4a", 0.0022, 0.1507, 0.3785], ["F", "4a", 0.1886, 0.0834, 0.893], ["F", "4a", 0.32, 0.4628, 0.0567], ["F", "4a", 0.4619, 0.1664, 0.1905]], "relaxed_in": "r²SCAN", "starting_structure": "a calculated one from the Materials Project", "slab": {"atoms": 60, "thickness_A": 19.9, "surface_cell": {"a": 7.19, "b": 7.43, "gamma": 63.0}}}, "ground_state": {"method": "r²SCAN", "program": "dft", "energy_above_hull_meV_per_atom": 0, "magnetic_order": "none"}, "notes_on_the_results": {"notes": ["As cut, the slab has an electric field inside, from a polar cut or from charge that passes between its sides, and it wasn't relaxed. Another termination of this face needn't have one. Such a field tilts a slab's levels, and makes its energy depend on its thickness. So its figures are unreliable, and none is given as a value."], "on_the_method": {"known_error": "None applies, since it gives no value."}}, "run_times": {"this_property": ["The learned potential PET-OMat, first guess at the structure, which DFT may not use (20 atoms): 11 s on 4 vCPUs (Intel Xeon).", "The learned potential PET-OMat, screening and relaxations of candidate slabs, 5 runs (at most 128 atoms): from 2.8 min (1 face) to 10 min (12 faces) on 16 vCPUs, summing to 29 min.", "r²SCAN relaxation in a fixed cell, 2 runs (6 k-points, cell with vacuum): 50 s (60 atoms, 7 steps) and 2.1 min (100 atoms, 9 steps) on 16 vCPUs (AMD EPYC).", "r²SCAN single point, 9 runs: from 26 s (60 atoms, 4 k-points, cell with vacuum) to 7.2 min (100 atoms, 48 k-points, cell with vacuum) on 16 vCPUs (AMD EPYC), summing to 15 min.", "r²SCAN single point, 5 runs (20 atoms): from 13 s to 31 s (both of those: 45 k-points) on 4 vCPUs, summing to 1.7 min.", "r²SCAN single point with band energies (100 atoms, 9 k-points, bands at 17 k-points, cell with vacuum): 3.0 min on 16 vCPUs (AMD EPYC).", "r²SCAN single point with band energies, 2 runs (20 atoms, bands at 1 k-point): 16 s (3×3×3 k-mesh) and 20 s (18 k-points) on 4 vCPUs (AMD EPYC).", "HSE06 single point with band energies (20 atoms, 18 k-points, bands at 2 k-points): 47 s on 16 vCPUs (AMD EPYC).", "HSE06 single point (60 atoms, 4 k-points, cell with vacuum): 28 min on 16 vCPUs (AMD EPYC).", "Together these used 21 vCPU-hours.", "These runs were for 5 cuts of its faces together."]}}